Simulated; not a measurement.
{"formula": "Ge2Sb2Te5", "space_group": "Cm", "property": "Seebeck coefficient against doping and temperature", "of": {"carriers": "electrons"}, "method": {"name": "Boltzmann equation at a constant relaxation time, on r²SCAN's bands with spin–orbit coupling and without rVV10", "program": "The DFT code and BoltzTraP2 26.3.1", "known_error": "In our tests on six undoped semimetals at 300 K, it had the wrong sign in four, and missed the measured coefficients by 9 to 177 μV/K. In later tests with the DFT code on ScAs and WSi₂, whose bands overlap by over 1 eV, it had the right signs, and missed their small coefficients by up to 7 μV/K. Our only test on a doped crystal whose bands overlap by over 0.1 eV in r²SCAN was Cu₃SbSe₄, which is really a semiconductor, and there it missed measured coefficients by up to 340 μV/K."}, "notes": ["BoltzTraP2 interpolated the bands from 790 k-points that symmetry leaves distinct, and misses further points near the edges by about 12 meV.", "Each mass is that of one parabolic band with as many electrons and the same conductivity or Seebeck coefficient. Those are of the electrons alone, and count the undoped crystal's own among them.", "While one sign of carrier conducts, the coefficient depends on how the relaxation time changes with energy, and not on its length. The second set of values has scattering in proportion to the density of states, which in doped crystals missed measurements by more, nearly always falling short, and sometimes had the wrong sign. Among undoped semimetals it had the measured sign in CoSi, NbP, NbAs, TaAs and ScAs, but on r²SCAN's bands not in Fe₂VAl.", "Doping only moves the Fermi level in the static crystal's bands, which is crude at 10²¹ per cm³. Phonon drag and polarons are left out, and whether the crystal can be so doped or so heated isn't calculated."], "caution": "Some of these results are doubtful; see the notes after them.", "values": {"seebeck_coefficient_microvolt_per_K": null}, "structure": {"cell": {"a": 13.703, "b": 6.035, "c": 9.691, "beta": 136.11}, "sites": [["Ge", "2a", 0, 0, 0], ["Ge", "2a", 0.208, 0, 0.8004], ["Sb", "2a", 0.3817, 0, 0.5731], ["Sb", "2a", 0.5973, 0, 0.4206], ["Te", "2a", 0.079, 0, 0.4054], ["Te", "2a", 0.2747, 0, 0.1896], ["Te", "2a", 0.4848, 0, 0.0058], ["Te", "2a", 0.6879, 0, 0.8102], ["Te", "2a", 0.891, 0, 0.6189]], "relaxed_in": "r²SCAN+rVV10", "starting_structure": "a calculated one from the Materials Project"}, "ground_state": {"method": "r²SCAN+rVV10", "program": "dft", "energy_above_hull_meV_per_atom": 58, "magnetic_order": "none"}, "notes_on_the_results": {"notes": ["The interpolation misses further points near the edges by about 12 meV, which is more than our check allows. So the figures are only a guide, and aren't counted as this crystal's values.", "The undoped crystal's own electrons and holes change the coefficient by 10 μV/K or more up to 10²⁰ per cm³ at 300 K, up to 10²⁰ at 600 K and up to 10²⁰ at 900 K, and the second set's often at heavier doping and lower temperature too. Those values hang on the overlap, and on giving electrons and holes the same relaxation time. r²SCAN can close a real gap. HSE06 gives these bands no gap.", "The bands have an overlap of 0.22 eV, against an overlap of 0.15 eV without spin–orbit coupling. A narrow gap or an overlap can change much with the method, and these results with it.", "Within 0.3 eV of their bottom, the conduction bands have minima at a point near k = (0, 0.56, 0) (2 valleys, with one spin) and at a point near k = (0, 0.56, 0) (2 valleys, with one spin, 0.02 eV higher). Here k is in the reciprocal axes of the conventional cell. Valleys with a barrier of under 15 meV between them count as one. Where the coupling parts the spins, a valley that is named for a point may lie beside it.", "If the real crystal has a gap, even HSE06 may leave it too narrow or closed, since the structure was relaxed without one, which can move the bonds that set it.", "The undoped values hang on the overlap, and the coefficient above all on the assumption that electrons and holes have the same relaxation time.", "The values without an axis are for grains of all orientations side by side. In so low a symmetry the axes are the conductivity's principal ones, which are found anew at each doping and temperature. It can conduct under 5% as well along the third as it does at best, so the coefficient there is of little use, and a few carriers of the other sign can set it.", "The highest power factor is sought among the dopings of 10¹⁷ to 10²¹ per cm³ that give the coefficient the carriers' own sign, and leave the Fermi level within 0.5 eV of the overlap. At 300, 600 and 900 K its coefficient is under 100 μV/K in size, so the carriers' own conduction of heat would leave a poor thermoelectric.", "The remaining notes are on the crystal's structure and ground state.", "Another structure of this formula, one from the Materials Project in space group P-3m1, whose strongest bonds, judged by their lengths, form layers, lies 35 meV per atom below the crystal.", "The ground state's bands, in r²SCAN+rVV10, touch or overlap only slightly, and that functional can close a real gap."]}, "run_times": {"this_property": ["r²SCAN single point, 2 runs (9 atoms): 6 s (32 k-points) and 22 s (144 k-points) on 4 vCPUs (AMD EPYC).", "r²SCAN single point with band energies, 3 runs (9 atoms, 100 k-points): from 12 s (bands at 60 k-points) to 16 s (bands at 112 k-points) on 16 vCPUs (AMD EPYC), summing to 42 s.", "r²SCAN single point with band energies (9 atoms, 100 k-points, bands at 14 k-points): 21 s on 4 vCPUs (AMD EPYC).", "r²SCAN+SOC single point with band energies, 4 runs (9 atoms, 72 k-points): from 39 s (bands at 46 k-points) to 2.5 min (bands at 262 k-points) on 16 vCPUs (AMD EPYC), summing to 7.2 min.", "BoltzTraP2, band interpolation and Boltzmann transport (9 atoms, 20 bands, 790 irreducible k-points): 32 s on 4 vCPUs (AMD EPYC).", "BoltzTraP2, band interpolation and search for valleys (9 atoms, 20 bands, 790 irreducible k-points): 24 s on 4 vCPUs (AMD EPYC).", "Together these used 2.2 vCPU-hours."]}}